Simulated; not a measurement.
{"formula": "AuScTe2", "space_group": "P-42_1m", "property": "Raman spectrum", "method": {"name": "harmonic modes at Γ, from force constants by displacements in r²SCAN+rVV10, and Born charges and Raman tensors by perturbation theory in r²SCAN, with Placzek's formula for a powder's areas at 532 nm and 300 K, off resonance", "program": "The DFT code, with our own scripts for the modes, their symmetries and their areas", "known_error": "In our tests on 40 insulators, half of 110 measured Raman lines were met within 1.4%, and nine in ten within 7%."}, "notes": ["Strongest means of largest area. Widths aren't calculated, and a narrow line may stand taller.", "Only a few kinds of bond are examined in naming a mode's motion, so it may also stretch others.", "Stability away from Γ wasn't calculated.", "The values leave out spin–orbit coupling.", "The remaining notes are on the crystal's structure and ground state.", "The ground state's two gaps alone don't show whether spin–orbit coupling has inverted the bands.", "Without spin–orbit coupling, a narrow gap in r²SCAN+rVV10 of a compound of Sb, Te, Hg or Tl can be too wide as well as too narrow.", "With spin–orbit coupling a gap in r²SCAN+rVV10 is usually too narrow, unless the bands are inverted, so it needn't be nearer the real one than the gap without."], "caution": "Some of these results are doubtful; see the notes after them.", "values": {"lines_allowed_by_symmetry": 14, "strongest_line_cm-1": null, "strongest_line_percent_of_area": null, "strongest_line_efficiency_1e-9_per_cm_per_sr": null, "total_efficiency_1e-9_per_cm_per_sr": null, "lines": [{"frequency_cm-1": 31, "symmetry": "E", "area_percent_of_strongest": null, "kinetic_energy_and_motion": "Au 43%, Te 40%, Sc 17%"}, {"frequency_cm-1": 43, "symmetry": "B1", "area_percent_of_strongest": null, "kinetic_energy_and_motion": "Au 85%, Te 15%"}, {"frequency_cm-1": 49, "symmetry": "E", "area_percent_of_strongest": null, "kinetic_energy_and_motion": "Au 79%, Te 20%"}, {"frequency_cm-1": 90, "symmetry": "B2", "area_percent_of_strongest": null, "kinetic_energy_and_motion": "Au 59%, Te 35%; stretches Au–Te"}, {"frequency_cm-1": 90, "symmetry": "A1", "area_percent_of_strongest": null, "kinetic_energy_and_motion": "Te 75%, Sc 25%"}, {"frequency_cm-1": 108, "symmetry": "B1", "area_percent_of_strongest": null, "kinetic_energy_and_motion": "Te 85%, Au 15%; stretches Au–Te"}, {"frequency_cm-1": 117, "symmetry": "E", "area_percent_of_strongest": null, "kinetic_energy_and_motion": "Te 68%, Au 18%; stretches Au–Te"}, {"frequency_cm-1": 132, "symmetry": "E", "area_percent_of_strongest": null, "kinetic_energy_and_motion": "Te 77%, Au 20%; stretches Au–Te"}, {"frequency_cm-1": 140, "symmetry": "A1", "area_percent_of_strongest": null, "kinetic_energy_and_motion": "Te 99%"}, {"frequency_cm-1": 148, "symmetry": "B2", "area_percent_of_strongest": null, "kinetic_energy_and_motion": "Te 93%"}, {"frequency_cm-1": 162, "symmetry": "E", "area_percent_of_strongest": null, "kinetic_energy_and_motion": "Sc 71%, Te 28%; stretches Sc–Te"}, {"frequency_cm-1": 181, "symmetry": "A1", "area_percent_of_strongest": null, "kinetic_energy_and_motion": "Sc 74%, Te 26%; stretches Sc–Te"}, {"frequency_cm-1": 198, "symmetry": "B2", "area_percent_of_strongest": null, "kinetic_energy_and_motion": "Sc 79%, Te 20%; stretches Sc–Te"}, {"frequency_cm-1": 216, "symmetry": "E", "area_percent_of_strongest": null, "kinetic_energy_and_motion": "Sc 84%, Te 16%; stretches Sc–Te"}], "optical_modes_by_where_symmetry_allows_them": {"Raman": "3A1 + 2B1", "Raman and infrared": "3B2 + 6E", "neither Raman nor infrared": "A2"}, "mean_electronic_permittivity": 16.38}, "structure": {"cell": {"a": 6.575, "c": 4.742}, "sites": [["Au", "2a", 0, 0, 0], ["Sc", "2c", 0, 0.5, 0.1677], ["Te", "4e", 0.1998, 0.6998, 0.6944]], "relaxed_in": "r²SCAN+rVV10", "starting_structure": "a calculated one from the Alexandria database"}, "ground_state": {"method": "r²SCAN+rVV10", "program": "dft", "energy_above_hull_meV_per_atom": 61, "magnetic_order": "none"}, "notes_on_the_results": {"notes": ["In r²SCAN+rVV10 the least direct gap is only 0.32 eV, under our limit of 0.7 eV, below which a response of third order depends strongly on the gap, and may not be converged. So the lines' areas are unsettled, and nothing that rests on them counts as a value.", "Its lines under 50 cm⁻¹ aren't counted among the strongest, in the shares or in the efficiencies. They lie close to the laser's own line, and their areas go nearly as the inverse square of an unsure frequency. As calculated, and in percent of the strongest line above 50 cm⁻¹, those areas are 173 at 31, 1 at 43 and under 1 at 49 cm⁻¹.", "By the unsettled areas, the line of largest area above 50 cm⁻¹, at 181 cm⁻¹ and of symmetry A1, has an efficiency of 69054 × 10⁻⁹ per cm and steradian, and 52% of the area of all the transverse lines above 50 cm⁻¹. Together, they have 132349 × 10⁻⁹ per cm and steradian.", "In the vibration at 181 cm⁻¹, with the largest move of an atom taken as 0.1 Å, the first-order changes of length include −0.09 to +0.10 Å for Sc–Te (2.87 to 3.11 Å long, and changing most at 2.91).", "With a least direct gap of only 0.32 eV in r²SCAN+rVV10, the Raman strengths are rough, and in our test a gap of 1.2 eV gave ZnO the wrong strongest line. They grow fast as a gap narrows, so any error in the gap shows in them, and a laser of 2.33 eV that is near the real gap, or above it, gives other strengths, by resonance.", "Polar modes are given at their transverse frequencies, with only the Raman area that is scattered within about 15 cm⁻¹ of those. Their longitudinal and oblique waves scatter at other frequencies, up to 233 cm⁻¹, and are left out of the lines, the total and the shares."]}, "run_times": {"this_property": ["r²SCAN+rVV10 finite-difference Γ-point phonons with their ground state (8 atoms, 180 k-points): 85 s on 16 vCPUs (Intel Xeon).", "r²SCAN DFPT permittivity and Born charges with their ground state (8 atoms, 180 k-points, further k-points of its own for the field's response): 48 s on 16 vCPUs (AMD EPYC).", "r²SCAN DFPT Raman tensors and χ⁽²⁾ with their ground state (8 atoms, 80 k-points, 441-point k-mesh for the density and further k-points of its own for the field's response): 10 min on 16 vCPUs (Intel Xeon).", "Together these used 3.3 vCPU-hours."]}}